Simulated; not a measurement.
{"formula": "Rb2Pb2Te2S", "space_group": "C2/m", "property": "orbital make-up of the electronic states", "method": {"name": "r²SCAN+rVV10, with Löwdin's projections of the states", "program": "our DFT code", "known_error": "In our tests on 61 crystals, our DFT code and VASP agreed within 0.05 eV on a centre and 1 point on a share nine times in ten, but another choice of orbitals often changes a share by 10 to 60% of itself, and typically moves a centre by 0.1 eV, or by 0.3 for an early metal's d and 0.7 for a metal's p."}, "notes": ["Our DFT code projects the states on free atoms' orbitals, made orthogonal by Löwdin's method, and our own script averages over energy, so counts and shares are approximate.", "A shell's centre is the mean energy of the middle 80% of its filled states, over all its element's atoms, and its marks are the means around their 10% and 90% points. Its count includes its share of the bonds, so a formally empty shell has one too.", "Energies are from the valence-band top, and states are counted down to −17 eV. A shell may have gaps between its marks, so its centre is a mean and needn't be a level. Weight in a distant band can pull a mark far out, and the centre too.", "The shares of the highest filled and the lowest empty state are means over any states that are degenerate with them. Those within 0.3 eV can differ, since a flatter band nearby can outweigh that state.", "The rest of the states lies in shells that aren't named, such as most elements' outer s, or in no orbital, as between the atoms. Most metals' empty p shells aren't projected on, so their neighbours' counts and shares take in part of that weight.", "These states are calculated without spin–orbit coupling, which would split Pb 6p, Rb 4p and Te 5p.", "The remaining notes are on the crystal's structure and ground state.", "Without spin–orbit coupling, the gap in r²SCAN+rVV10 of a compound of Pb, Bi or Po can be far wider than the real one, as it is in PbTe and Bi₂Te₃.", "With spin–orbit coupling a gap in r²SCAN+rVV10 is usually too narrow, so it needn't be nearer the real one than the gap without."], "values": {"filled_shells": {"Rb 4p": {"electrons_per_atom": 6.0, "centre_eV": -11.57, "lower_mark_eV": -11.8, "upper_mark_eV": -11.2}, "Pb 6s": {"electrons_per_atom": 1.9, "centre_eV": -7.74, "lower_mark_eV": -10.6, "upper_mark_eV": -2.1}, "Pb 6p": {"electrons_per_atom": 1.8, "centre_eV": null, "lower_mark_eV": null, "upper_mark_eV": -1.6}, "Te 5s": {"electrons_per_atom": 1.8, "centre_eV": -10.61, "lower_mark_eV": -11.6, "upper_mark_eV": -8.1}, "Te 5p": {"electrons_per_atom": 4.7, "centre_eV": -1.98, "lower_mark_eV": -3.9, "upper_mark_eV": -0.6}, "S 3p": {"electrons_per_atom": 5.0, "centre_eV": -1.98, "lower_mark_eV": -4.1, "upper_mark_eV": -1.0}}, "shares_within_0.3_eV_of_the_valence_band_top_percent": {"Te 5p": 56, "S 3p": 19, "Pb 6s": 16, "Pb 6p": 6, "the rest": 3}, "shares_within_0.3_eV_of_the_conduction_band_bottom_percent": {"Pb 6p": 63, "Te 5p": 12, "Te 5s": 6, "S 3p": 2, "Pb 6s": 1, "the rest": 17}, "shares_of_the_highest_filled_state_percent": {"Te 5p": 61, "S 3p": 16, "Pb 6s": 15, "Pb 6p": 5, "the rest": 3}, "shares_of_the_lowest_empty_state_percent": {"Pb 6p": 73, "Te 5s": 10, "Te 5p": 5, "Pb 6s": 1, "the rest": 12}}, "structure": {"cell": {"a": 16.154, "b": 4.927, "c": 8.149, "beta": 120.2}, "sites": [["Rb", "4i", 0.4619, 0, 0.6957], ["Pb", "4i", 0.1909, 0, 0.1064], ["Te", "4i", 0.1631, 0, 0.7063], ["S", "2a", 0, 0, 0]], "relaxed_in": "r²SCAN+rVV10", "starting_structure": "a calculated one from the Alexandria database"}, "ground_state": {"method": "r²SCAN+rVV10", "program": "our DFT code", "energy_above_hull_meV_per_atom": 71, "magnetic_order": "none"}, "notes_on_the_results": {"notes": ["Part of Pb 6p lies far down, among the s bands, which pull its lower mark down to −10.4 eV, and can pull its centre too, which comes out at −3.37 eV, so neither is given as a value.", "The highest energy at which Rb 4p holds most of the states is −11.21 eV, with no empty range between that and the next filled states."]}, "run_times": {"this_property": ["Our DFT code, r²SCAN+rVV10 single point with density of states (7 atoms, 144 k-points, 1,152-point k-mesh for the density of states): 37 s on 16 vCPUs (AMD EPYC)."]}}